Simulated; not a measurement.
{"formula": "NiPSe3", "space_group": "C2/m", "property": "orbital make-up of the electronic states", "method": {"name": "r²SCAN+rVV10, with Löwdin's projections of the states", "program": "our DFT code", "known_error": "In our tests on 61 crystals, our DFT code and VASP agreed within 0.05 eV on a centre and 1 point on a share nine times in ten, but another choice of orbitals often changes a share by 10 to 60% of itself, and typically moves a centre by 0.1 eV, or by 0.3 for an early metal's d and 0.7 for a metal's p."}, "notes": ["Our DFT code projects the states on free atoms' orbitals, made orthogonal by Löwdin's method, and our own script averages over energy, so counts and shares are approximate.", "A shell's centre is the mean energy of the middle 80% of its filled states, over all its element's atoms, and its marks are the means around their 10% and 90% points. Its count includes its share of the bonds, so a formally empty shell has one too.", "Energies are from the valence-band top, and states are counted down to −12 eV, or −17 for P 3p and Se 4p. A shell may have gaps between its marks, so its centre is a mean and needn't be a level. Weight in a distant band can pull a mark far out, and the centre too.", "The shares of the highest filled and the lowest empty state are means over any states that are degenerate with them. Those within 0.3 eV can differ, since a flatter band nearby can outweigh that state.", "The rest of the states lies in shells that aren't named, such as most elements' outer s, or in no orbital, as between the atoms. Most metals' empty p shells aren't projected on, so their neighbours' counts and shares take in part of that weight.", "These states are calculated without spin–orbit coupling, which would split Se 4p.", "The remaining notes are on the crystal's structure and ground state.", "Without a U, the gap in r²SCAN+rVV10 of a compound with moments on an open d shell can be several times too narrow.", "r²SCAN+rVV10 can choose the wrong magnetic order, or give one to a crystal that really has none."], "structure": {"cell": {"a": 6.132, "b": 10.626, "c": 6.886, "beta": 106.75}, "sites": [["Ni", "4g", 0, 0.167, 0], ["P", "4i", 0.4456, 0, 0.8339], ["Se", "4i", 0.2284, 0, 0.2413], ["Se", "8j", 0.2465, 0.175, 0.7594]], "relaxed_in": "r²SCAN+rVV10", "starting_structure": "a calculated one from the Materials Project"}, "values": {"filled_shells": {"Ni 3d": {"electrons_per_atom": 8.6, "centre_eV": -2.25, "lower_mark_eV": -4.0, "upper_mark_eV": -1.0}, "P 3p": {"electrons_per_atom": 3.1, "centre_eV": null, "lower_mark_eV": null, "upper_mark_eV": -2.4}, "Se 4p": {"electrons_per_atom": 4.4, "centre_eV": -3.07, "lower_mark_eV": -6.5, "upper_mark_eV": -0.7}}, "shares_within_0.3_eV_of_the_valence_band_top_percent": {"Se 4p": 71, "Ni 3d": 22, "P 3p": 3, "the rest": 4}, "shares_within_0.3_eV_of_the_conduction_band_bottom_percent": {"Ni 3d": 57, "Se 4p": 30, "P 3p": 6, "the rest": 7}, "shares_of_the_highest_filled_state_percent": {"Se 4p": 74, "Ni 3d": 21, "P 3p": 2, "the rest": 3}, "shares_of_the_lowest_empty_state_percent": {"Ni 3d": 62, "Se 4p": 24, "P 3p": 6, "the rest": 7}}, "ground_state": {"method": "r²SCAN+rVV10", "program": "our DFT code", "energy_above_hull_meV_per_atom": 0, "magnetic_order": "antiferromagnetic"}, "notes_on_the_results": {"notes": ["Part of P 3p lies far down, among the s bands, which pull its lower mark down to −13.7 eV, and can pull its centre too, which comes out at −6.75 eV, so neither is given as a value."]}, "run_times": {"this_property": ["Our DFT code, r²SCAN+rVV10 single point with density of states (20 atoms, 60 k-points, 540-point k-mesh for the density of states, spin-polarised): 2.5 min on 16 vCPUs (Intel Xeon)."]}}